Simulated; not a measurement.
{"formula": "SrHfZr2N4", "space_group": "R3m", "property": "electric field gradients and quadrupole couplings", "method": {"name": "r²SCAN", "program": "dft", "known_error": "In our tests on 74 crystals, 83 quadrupole couplings of various elements lay typically 10% from the measured ones, and within 25% four times in five, though small ones can be far off."}, "notes": ["The gradients are for atoms at rest. Vzz is the tensor's principal value of largest size. A coupling is the size of eQVzz/h, for the isotope's tabulated quadrupole moment Q (Stone, IAEA, INDC(NDS)-0833, 2021). A site's number counts its element's sites in the structure's order.", "Spin–orbit coupling is left out, which can move the gradients at and beside Hf. In our tests it moved some heavy elements' by next to nothing, and Bi's in Bi₂Se₃ by over half."], "caution": "Some of these results are doubtful; see the notes after them.", "structure": {"cell": {"a": 3.283, "c": 33.651}, "sites": [["Sr", "3a", 0, 0, 0], ["Hf", "3a", 0, 0, 0.2456], ["Zr", "3a", 0, 0, 0.4997], ["Zr", "3a", 0, 0, 0.7541], ["N", "3a", 0, 0, 0.1274], ["N", "3a", 0, 0, 0.386], ["N", "3a", 0, 0, 0.6122], ["N", "3a", 0, 0, 0.8734]], "relaxed_in": "r²SCAN", "starting_structure": "a calculated one, made by putting other elements into a structure from the Materials Project or the Crystallography Open Database and relaxing it with the learned potential PET-OMat"}, "values": {"sites": {"Sr": {"Vzz_1e21_V_per_m2": -13.2, "asymmetry": 0.0, "isotope": "87Sr", "quadrupole_coupling_size_MHz": 97.3, "highest_NQR_line_MHz": 16.2}, "Hf": {"Vzz_1e21_V_per_m2": 7.66, "asymmetry": 0.0, "isotope": "177Hf", "quadrupole_coupling_size_MHz": 624, "highest_NQR_line_MHz": 134}, "Zr1": {"Vzz_1e21_V_per_m2": -0.12, "asymmetry": 0.0, "isotope": "91Zr", "quadrupole_coupling_size_MHz": 0.529, "highest_NQR_line_MHz": 0.159}, "Zr2": {"Vzz_1e21_V_per_m2": 1.93, "asymmetry": 0.0, "isotope": "91Zr", "quadrupole_coupling_size_MHz": 8.21, "highest_NQR_line_MHz": 2.46}, "N1": {"Vzz_1e21_V_per_m2": -0.3, "asymmetry": 0.0, "Vzz_axis": "along c", "isotope": "14N", "quadrupole_coupling_size_MHz": 0.149, "highest_NQR_line_MHz": 0.112}, "N2": {"Vzz_1e21_V_per_m2": 0.37, "asymmetry": 0.0, "Vzz_axis": "along c", "isotope": "14N", "quadrupole_coupling_size_MHz": 0.184, "highest_NQR_line_MHz": 0.138}, "N3": {"Vzz_1e21_V_per_m2": 0.24, "asymmetry": 0.0, "Vzz_axis": "along c", "isotope": "14N", "quadrupole_coupling_size_MHz": 0.12, "highest_NQR_line_MHz": 0.09}, "N4": {"Vzz_1e21_V_per_m2": -0.61, "asymmetry": 0.0, "Vzz_axis": "along c", "isotope": "14N", "quadrupole_coupling_size_MHz": 0.302, "highest_NQR_line_MHz": 0.227}}}, "ground_state": {"method": "r²SCAN", "program": "dft", "energy_above_hull_meV_per_atom": 19, "magnetic_order": "none"}, "notes_on_the_results": {"notes": ["At N1, a coarser mesh of k-points changes the gradient by 11%.", "By Löwdin's projections, N1's p orbital along the axis of Vzz holds 1.43 electrons, and the two across it 1.42 each on average; N2's p orbital along the axis of Vzz holds 1.40 electrons, and the two across it 1.41 each on average; N4's p orbital along the axis of Vzz holds 1.44 electrons, and the two across it 1.42 each on average. These counts move charge from anions to cations, so they compare only between sites with like neighbours, and to about 0.03 electron. In our tests an imbalance of under 0.2 electron followed the gradient poorly.", "At Sr, Hf, Zr1 and Zr2, a coarser mesh of k-points may change the gradient by up to a quarter, or by 0.04 × 10²¹ V/m² where it is small."]}, "run_times": {"this_property": ["r²SCAN single point with electric field gradients, 2 runs (8 atoms): 12 s (2,000 k-points) and 29 s (4,563 k-points) on 16 vCPUs (AMD EPYC).", "r²SCAN single point (8 atoms, 1,024 k-points): 27 s on 4 vCPUs (AMD EPYC).", "Together these used 13 vCPU-minutes."]}}